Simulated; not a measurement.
{"reaction": "[Sn(C₂H₆O₇P₂)(H₂O)₂] ⇌ [Sn(C₂H₆O₇P₂)(OH)(H₂O)]⁻ + H⁺", "what": "Loss of a proton from Sn(II) with 1 × 1-hydroxyethane-1,1-diphosphonate, at a net charge of 0", "ligand": {"name": "1-hydroxyethane-1,1-diphosphonate", "as_a_neutral_molecule": "C₂H₈O₇P₂", "SMILES_without_its_movable_protons,_and_with_its_donors_numbered": "[O-:1]P([O-:2])(=[O:3])C(C)([O-:7])P([O-:4])([O-:5])=[O:6]"}, "about": "An equilibrium in water at 25 °C and infinite dilution, of the sort that decides what wet etches, cleans and polishes dissolve and keep in solution. A complex here has one central atom, and is given in its lowest form found, with whatever number of bound waters that has. Ions and ligands are crossed to fill series, so many of these species would really precipitate, polymerise or react further, or form too slowly to be seen, and none of that is considered.", "series": ["Loss of a proton from M(II) with 1 × 1-hydroxyethane-1,1-diphosphonate, at a net charge of 0", "Loss of a proton from Sn(II) with 1 × L, at a net charge of 0", "Loss of a proton from Sn(II) with n × 1-hydroxyethane-1,1-diphosphonate, at a net charge of +2 − 2n", "Loss of a proton from Sn(II) with 1 × 1-hydroxyethane-1,1-diphosphonate, at a net charge of q"], "method": {"solvent": "There are two models of the water, both inside a continuum. The fuller one gives each solute 12 explicit outer waters, beyond any that are bound to its centre. The other has no outer waters. The continuum has no hydrogen bonds, and hydrates small or highly charged ions too weakly, so without outer waters a reaction that neutralises charge is often too favourable by many powers of ten.", "structures": "The learned potential OrbMol-v2, with a cheap continuum and corrections from DFT, searched the number of bound waters, the donors, the protons' places, the shape and the conformation. The lowest forms were then relaxed in B3LYP-D4 by PySCF, in C-PCM water with SMD's radii, with def2-SVP on H to F, def2-TZVP on heavier atoms (less the main groups' f functions), and diffuse functions on N, chalcogens and halogens. They were ranked by their free energy in ωB97M-V, the main method, less 8 kJ/mol for each bound water, which is our estimate of its gain from outer waters. The lowest was given outer waters, as were any close second and any likely form with one or two more bound waters, which may last only among outer ones. The lowest of those was then taken, by that method and the potential's vibrations, or by DFT's own where those were in doubt. It's used in every method. The model with no outer waters uses the form from which that cluster was begun, which needn't be its own lowest. Except under its clusters, a species is described below as it is with no outer waters.", "outer_waters": "The learned potential searched about 250 arrangements of the outer waters on that form, and B3LYP-D4 relaxed the whole of the likeliest cluster in which the solute keeps its protons and ligands. Its vibrations are from one-sided differences of DFT's forces, less the potential's estimate of their anharmonic error. A solute X has the chemical potential of X(H₂O)₁₂, less that of (H₂O)₁₂ at a twelfth of the liquid's concentration. One minimum so stands for the liquid's many arrangements. Bound waters may come off as it relaxes, which leaves more than 12 outer ones, and those further ones are subtracted at water's own chemical potential. The solute's conformation isn't searched again among the waters, so it may keep an inner hydrogen bond that they would really open. A free ligand, or an ion with only water's ligands, usually has the mean of two or three independent searches. Any CCSD(T) value with outer waters is ωB97M-V's, plus what CCSD(T) changes in the reaction without them, in which each proton is for this counted as H₃O⁺ less H₂O. There is none if a species has another form among the waters.", "free_energies": "All methods share the terms for nuclear motion: a rigid rotor with B3LYP-D4's unscaled harmonic vibrations, from differences of its forces, with Grimme's free-rotor entropy for modes under about 100 cm⁻¹. Small imaginary wavenumbers, which waters' nearly free turns often give, count as real. The terms include the spin's multiplicity and the symmetry number, which for a complex and its clusters is that of its donors on the nearest ideal polyhedron, halved if it's chiral and its ligand isn't. A linear complex has the whole molecule's, if that is larger. Other forms, conformers and orbital degeneracy aren't counted. Solutes are at 1 mol/L, and water is the pure liquid.", "energies": "Final energies are single points by PySCF, in the def2-TZVPD basis with density fitting, in SMD's continuum of water at 25 °C, with SMD18's radii for Br and I and at least 2 Å for each metal. Elements past Kr have def2's scalar-relativistic core potentials, and there is no other relativity, no spin–orbit coupling and no counterpoise correction. The second continuum is C-PCM, with 1.2 times the van der Waals radii (1.32 Å for H, and at least 2.4 Å for metals) and no surface tensions. The values in a vacuum are on the same structures. There most ions with two or more negative charges don't bind their last electrons, which only the basis holds in.", "water": "With outer waters, a water molecule's chemical potential is the step from (H₂O)₁₂ to (H₂O)₁₃, by the means of about 16 searches of each. Without them, it's that of one molecule in the continuum, at 55.34 mol/L.", "protons": "With outer waters, the proton's chemical potential is calculated, as the step from (H₂O)₁₂ to H⁺(H₂O)₁₂. Without them it isn't calculated: its hydration free energy is −1112.5 kJ/mol, which Tissandier and colleagues derived from measurements (as given by Kelly, Cramer and Truhlar, J. Phys. Chem. B 111, 408).", "properties": "Charges, spins and Wiberg's bond orders are of ωB97M-V's orbitals in SMD, in intrinsic atomic orbitals that are built on the free atoms' Hartree–Fock orbitals. The frontier levels are that calculation's too, where the lowest empty one is often a diffuse state, and the dipole is about the centre of mass.", "tests": "Of 464 species that were searched again with twice the starts, 13 came out over 14 kJ/mol lower with outer waters, which is 2.5 powers of ten in a constant, and 13 as much higher. The largest fall was 25 kJ/mol. Of 925 searches of outer waters on ions that had several, 1 ended over 25 kJ/mol above their middle one, or the lower of two. Such a stray is left out, but wouldn't be noticed in a complex with a ligand, which nearly always has only one. In 189 reactions with no outer waters, ωB97M-V/def2-QZVPPD was 2.9 kJ/mol from the main method on average (4.2% of their free energies' mean size). In 189 reactions with no outer waters, ωB97M-V by Psi4 was 0.9 kJ/mol from the main method on average (1.3% of their free energies' mean size).", "runs": "The runs below include those on rival forms, whose warnings needn't apply to the forms that are used."}, "results": [{"model": "with 12 outer waters", "equation": "[Sn(C₂H₆O₇P₂)(H₂O)₂] ⇌ [Sn(C₂H₆O₇P₂)(OH)(H₂O)]⁻ + H⁺", "known_error": "Against 183 pKa values of complexes and oxoacids that were measured, or follow from measured constants, ωB97M-V's values with 12 outer waters were 1.6 powers of ten off on average (26% of their mean size), with a mean error of −0.3. The other methods' average misses were: PBE0-D3(BJ) 2.2, r²SCAN-D4 2.6, CCSD(T) 2.1 (on 81). Between like-charged cases that differ only in the ion or the ligand, the 1548 changes were off by 55% of their measured mean size, and 90% of the 1221 of a power of ten or more had the right sign. Within one oxidation state, the 563 changes were off by 80% of their measured mean size, and 85% of the 362 of a power of ten or more had the right sign. The check of ωB97M-V, whose marks were 2 powers of ten, 50% and 85%, was missed. For the 50 with this case's charges, the mean error was −1.0, with a standard deviation of 2.2. For the 5 with this ion, the mean error was −0.6, with a standard deviation of 1.8. For the 4 with this ligand, the mean error was +0.4.", "scatter": "Independent searches of one solute's outer waters scatter by about 6 kJ/mol, which here is a standard deviation of about 1.4 in the value.", "pKa": {"ωB97M-V": 4.7, "PBE0-D3(BJ)": 3.5, "r²SCAN-D4": 2.6}, "agreement": "The 3 methods agree in sign, and span 2.1, or 45% of ωB97M-V's value. They share the structures and the model of the water, whose errors aren't in that spread."}, {"model": "with no outer waters", "equation": "[Sn(C₂H₆O₇P₂)(H₂O)₃] ⇌ [Sn(C₂H₆O₇P₂)(OH)(H₂O)]⁻ + H₂O + H⁺", "known_error": "Against 184 pKa values of complexes and oxoacids that were measured, or follow from measured constants, ωB97M-V's values with no outer waters were 3.7 powers of ten off on average (61% of their mean size), with a mean error of −1.6. The other methods' average misses were: PBE0-D3(BJ) 3.7, r²SCAN-D4 3.6, LC-ωPBE-D3(BJ) 3.8, CCSD(T) 4.3 (on 98). Between like-charged cases that differ only in the ion or the ligand, the 1583 changes were off by 91% of their measured mean size, and 87% of the 1256 of a power of ten or more had the right sign. Within one oxidation state, the 564 changes were off by 118% of their measured mean size, and 85% of the 363 of a power of ten or more had the right sign. The check of ωB97M-V, whose marks were 2 powers of ten, 50% and 85%, was missed. For the 51 with this case's charges, the mean error was −1.4, with a standard deviation of 3.9. For the 5 with this ion, the mean error was −3.4, with a standard deviation of 1.6. For the 4 with this ligand, the mean error was +0.4.", "pKa": {"ωB97M-V": -0.6, "PBE0-D3(BJ)": 1.5, "r²SCAN-D4": 0.1, "LC-ωPBE-D3(BJ)": 1.2}, "agreement": "The 4 methods differ in sign, and span 2.1. They share the structures and the model of the water, whose errors aren't in that spread.", "in_another_continuum": {"ωB97M-V in C-PCM": -0.8}}], "free_energy's_parts_kJ_per_mol": {"ωB97M-V energy in a vacuum": 1321.8, "ωB97M-V SMD solvation": -137.7, "the protons' cited hydration": -1112.5, "B3LYP-D4 nuclear motion, with spin and symmetry": -74.8, "total with no outer waters": -3.2, "ωB97M-V change to the model with outer waters": 29.9, "total with 12 outer waters": 26.7}, "species": [{"species": "[Sn(C₂H₆O₇P₂)(H₂O)₃]", "spin": "singlet", "coordination_number": 5, "shape": "irregular, and nearest to square pyramidal", "bonds_to_the_centre": [{"donor": "phosphoryl O of C₂H₆O₇P₂", "B3LYP-D4_lengths_Å": [2.191, 2.221], "ωB97M-V_bond_orders": [0.44, 0.41]}, {"donor": "H₂O", "B3LYP-D4_lengths_Å": [2.445, 2.664, 2.778], "ωB97M-V_bond_orders": [0.27, 0.19, 0.14]}], "ωB97M-V_charges_e": {"Sn": 1.15, "C₂H₆O₇P₂": -1.35, "H₂O, on average": 0.07}, "the_ligands'_movable_protons_are_on": {"phosphoryl O": 2, "alcohol O": 1}, "most_positive_proton": {"on": "O", "ωB97M-V_charge_e": 0.438, "B3LYP-D4_bond_length_Å": 0.974}, "ωB97M-V_levels_eV": {"highest filled": -9.764, "lowest empty": 0.684}, "ωB97M-V_dipole_D": 20.94, "ωB97M-V_SMD_solvation_energy_kJ_per_mol": -225.7, "B3LYP-D4_zero_point_energy_kJ_per_mol": 472.2, "symmetry_number": 1, "searched": {"relaxations by the learned potential": 308, "constitutions ranked by DFT": 32, "forms that DFT began to relax": 9}, "other_forms": [{"form": "[Sn(C₂H₆O₇P₂)(H₂O)₂]", "spin": "singlet", "shape": "seesaw", "donors": {"phosphoryl O of C₂H₆O₇P₂": 2, "H₂O": 2}, "the_ligands'_movable_protons_are_on": {"phosphoryl O": 2, "alcohol O": 1}, "free_energy_above_it_with_no_outer_waters_kJ_per_mol": {"ωB97M-V": -7.2, "PBE0-D3(BJ)": -9.6, "r²SCAN-D4": -6.2, "LC-ωPBE-D3(BJ)": -10.9}}, {"form": "[Sn(C₂H₆O₇P₂)(H₂O)]", "spin": "singlet", "shape": "seesaw", "donors": {"phosphoryl O of C₂H₆O₇P₂": 2, "alcohol OH of C₂H₆O₇P₂": 1, "H₂O": 1}, "the_ligands'_movable_protons_are_on": {"phosphoryl O": 2, "alcohol O, bound to the centre": 1}, "free_energy_above_it_with_no_outer_waters_kJ_per_mol": {"ωB97M-V": -8.2, "PBE0-D3(BJ)": -9.8, "r²SCAN-D4": -4.8, "LC-ωPBE-D3(BJ)": -14.6}}], "B3LYP-D4_harmonic_wavenumbers_cm⁻¹": "41 50 67 84 88 90 94 110 120 137 152 159 172 177 187 204 218 220 235 249 258 269 278 294 296 318 325 327 351 365 398 409 436 440 448 449 493 522 534 562 630 766 791 832 861 874 920 983 1000 1007 1031 1090 1099 1125 1184 1210 1305 1382 1434 1446 1574 1588 1610 3043 3128 3154 3381 3447 3742 3742 3748 3760 3790 3805 3840", "B3LYP-D4_atoms_Å": "Sn 0.000 0.000 0.000; O 2.110 -0.571 0.135; P 3.224 -0.406 -0.901; O 4.596 -0.856 -0.216; O 3.064 -1.162 -2.178; C 3.384 1.399 -1.241; C 4.696 1.719 -1.958; O 3.331 2.042 0.049; P 1.923 1.961 -2.249; O 0.664 1.395 -1.596; O 1.916 3.556 -2.026; O 2.120 1.711 -3.701; H 4.747 2.794 -2.191; H 4.778 1.156 -2.897; H 5.547 1.459 -1.313; O 0.418 -1.071 2.528; O 0.884 1.883 1.285; O 0.311 -1.612 -2.098; H 4.746 -0.507 0.681; H 3.661 2.952 -0.035; H 1.607 3.838 -1.148; H 1.330 -0.895 2.809; H -0.132 -0.617 3.186; H 1.807 2.013 0.951; H 0.969 1.668 2.228; H 1.282 -1.588 -2.267; H 0.120 -2.529 -1.845", "forms_compared_with_outer_waters": {"about": "Each is from its own search, and as DFT left it. Their free energies are by ωB97M-V and the learned potential's vibrations, and are unsure by about 10 kJ/mol. ", "forms": [{"form": "[Sn(C₂H₆O₇P₂)(H₂O)₂]", "spin": "singlet", "shape": "seesaw", "donors": {"phosphoryl O of C₂H₆O₇P₂": 2, "H₂O": 2}, "the_ligands'_movable_protons_are_on": {"phosphoryl O": 2, "alcohol O": 1}, "free_energy_kJ_per_mol": 0}, {"form": "[Sn(C₂H₆O₇P₂)(H₂O)]", "spin": "singlet", "shape": "trigonal pyramidal", "donors": {"phosphoryl O of C₂H₆O₇P₂": 2, "H₂O": 1}, "the_ligands'_movable_protons_are_on": {"phosphoryl O": 2, "alcohol O": 1}, "free_energy_kJ_per_mol": 10}]}, "its_clusters_with_outer_waters": [{"its_form_in_this_cluster": {"form": "[Sn(C₂H₆O₇P₂)(H₂O)₂]", "spin": "singlet", "shape": "seesaw", "donors": {"phosphoryl O of C₂H₆O₇P₂": 2, "H₂O": 2}, "the_ligands'_movable_protons_are_on": {"phosphoryl O": 2, "alcohol O": 1}}, "hydrogen_bonds_given_to_the_outer_waters": 5, "hydrogen_bonds_taken_from_them": 8, "ωB97M-V_charge_on_them_e": 0.04, "B3LYP-D4_bonds_to_the_centre_Å": {"phosphoryl O of C₂H₆O₇P₂": [2.171, 2.193], "H₂O": [2.451, 2.555]}, "ωB97M-V_chemical_potential_less_that_with_no_outer_waters_kJ_per_mol": -15.8}], "the_first_cluster's_B3LYP-D4_atoms_Å": "Sn 0.000 0.000 0.000; O 1.942 -1.003 -0.180; P 2.990 -0.861 -1.296; O 4.265 -1.689 -0.867; O 2.525 -1.304 -2.646; C 3.498 0.925 -1.281; C 4.792 1.138 -2.071; O 3.675 1.258 0.105; P 2.124 1.975 -1.973; O 0.790 1.376 -1.482; O 2.290 3.389 -1.295; O 2.243 2.120 -3.457; H 5.039 2.208 -2.122; H 4.694 0.755 -3.094; H 5.616 0.611 -1.570; O 1.252 -0.760 3.522; O 1.420 1.196 1.600; O -0.262 -1.469 -2.074; H 4.615 -1.461 0.054; H 4.124 2.149 0.217; H 1.728 3.542 -0.459; H 1.980 -0.865 4.155; H 0.464 -0.632 4.073; H 2.316 1.193 1.173; H 1.459 0.593 2.382; H 0.633 -1.490 -2.482; H -0.367 -2.335 -1.599; O -1.571 2.436 -2.422; H -2.051 1.593 -2.607; H -0.688 2.119 -2.131; O 5.354 0.078 -5.881; H 4.403 0.027 -5.606; H 5.353 -0.178 -6.815; O -0.492 -3.624 -0.418; H 0.035 -3.398 0.384; H -1.398 -3.752 -0.098; O 0.836 3.767 0.821; H 0.930 2.901 1.276; H -0.112 3.821 0.530; O 2.740 -0.041 -5.061; H 2.716 -0.643 -4.284; H 2.553 0.821 -4.623; O -0.047 3.123 -4.757; H 0.787 2.792 -4.360; H -0.707 2.954 -4.053; O -2.533 -0.105 -2.982; H -3.262 -0.442 -2.440; H -1.752 -0.640 -2.714; O 1.321 -2.953 1.630; H 1.159 -2.332 2.369; H 1.748 -2.375 0.961; O -1.741 3.847 -0.059; H -1.800 3.318 -0.892; H -2.345 3.411 0.561; O 2.995 5.320 1.566; H 2.141 4.863 1.391; H 3.021 5.450 2.526; O 4.868 3.570 0.588; H 4.225 4.209 0.990; H 5.561 3.449 1.255; O 5.056 -0.764 1.462; H 4.524 -1.105 2.198; H 4.633 0.088 1.213"}, {"species": "[Sn(C₂H₆O₇P₂)(OH)(H₂O)]⁻", "spin": "singlet", "coordination_number": 4, "shape": "distorted seesaw", "opposite_each_other": ["H₂O and phosphoryl O of C₂H₆O₇P₂"], "bonds_to_the_centre": [{"donor": "phosphoryl O of C₂H₆O₇P₂", "B3LYP-D4_lengths_Å": [2.195, 2.264], "ωB97M-V_bond_orders": [0.43, 0.38]}, {"donor": "OH", "B3LYP-D4_lengths_Å": [2.162], "ωB97M-V_bond_orders": [0.51]}, {"donor": "H₂O", "B3LYP-D4_lengths_Å": [2.703], "ωB97M-V_bond_orders": [0.15]}], "ωB97M-V_charges_e": {"Sn": 1.1, "C₂H₆O₇P₂": -1.71, "H₂O": 0.08, "OH": -0.47}, "the_ligands'_movable_protons_are_on": {"phosphoryl O": 2, "alcohol O": 1}, "most_positive_proton": {"on": "O", "ωB97M-V_charge_e": 0.42, "B3LYP-D4_bond_length_Å": 0.971}, "ωB97M-V_levels_eV": {"highest filled": -9.432, "lowest empty": 0.799}, "ωB97M-V_dipole_D": 18.2, "ωB97M-V_SMD_solvation_energy_kJ_per_mol": -332.6, "B3LYP-D4_zero_point_energy_kJ_per_mol": 378.9, "symmetry_number": 0.5, "searched": {"relaxations by the learned potential": 308, "constitutions ranked by DFT": 32, "forms that DFT began to relax": 9}, "other_forms": [{"form": "[Sn(C₂H₆O₇P₂)(OH)]⁻", "spin": "singlet", "shape": "trigonal pyramidal", "donors": {"phosphoryl O of C₂H₆O₇P₂": 2, "OH": 1}, "the_ligands'_movable_protons_are_on": {"phosphoryl O": 2, "alcohol O": 1}, "free_energy_above_it_with_no_outer_waters_kJ_per_mol": {"ωB97M-V": -5.5, "PBE0-D3(BJ)": -6.2, "r²SCAN-D4": -2.9, "LC-ωPBE-D3(BJ)": -8.2}}, {"form": "[Sn(C₂H₅O₇P₂)(H₂O)₂]⁻", "spin": "singlet", "shape": "seesaw", "donors": {"phosphoryl O of C₂H₅O₇P₂": 2, "H₂O": 2}, "the_ligands'_movable_protons_are_on": {"alcohol O": 1, "phosphoryl O": 1}, "free_energy_above_it_with_no_outer_waters_kJ_per_mol": {"ωB97M-V": 4.6, "PBE0-D3(BJ)": 4.3, "r²SCAN-D4": 8.1, "LC-ωPBE-D3(BJ)": 4.2}}], "B3LYP-D4_harmonic_wavenumbers_cm⁻¹": "56 61 72 88 113 139 142 169 186 188 198 208 224 236 242 264 286 291 301 325 330 352 370 374 382 410 430 448 473 502 522 537 619 761 800 820 859 865 928 975 982 1009 1051 1117 1127 1174 1183 1288 1307 1363 1380 1434 1445 1574 2895 2992 3048 3136 3145 3754 3756 3809 3834", "B3LYP-D4_atoms_Å": "Sn 0.000 0.000 0.000; O 1.697 -1.218 0.674; P 3.205 -0.980 0.484; O 3.451 -0.635 -1.056; O 4.101 -2.100 0.885; C 3.657 0.562 1.422; C 3.661 0.237 2.918; O 4.998 0.930 1.062; P 2.545 2.027 1.131; O 1.093 1.547 1.240; O 2.806 2.456 -0.389; O 2.954 3.148 2.025; H 3.978 1.118 3.493; H 4.358 -0.588 3.122; H 2.658 -0.059 3.255; O -0.023 -2.028 -1.787; O 1.294 0.717 -1.577; H 0.873 0.739 -2.450; H -0.382 -2.835 -1.385; H 5.027 1.160 0.119; H 0.905 -2.243 -1.977; H 2.665 -0.137 -1.453; H 2.232 1.915 -1.020", "forms_compared_with_outer_waters": {"about": "Each is from its own search, and as DFT left it. Their free energies are by ωB97M-V and the learned potential's vibrations, and are unsure by about 10 kJ/mol. ", "forms": [{"form": "[Sn(C₂H₆O₇P₂)(OH)(H₂O)]⁻", "spin": "singlet", "shape": "seesaw", "donors": {"phosphoryl O of C₂H₆O₇P₂": 2, "H₂O": 1, "OH": 1}, "the_ligands'_movable_protons_are_on": {"phosphoryl O": 2, "alcohol O": 1}, "free_energy_kJ_per_mol": 0}, {"form": "[Sn(C₂H₆O₇P₂)(OH)]⁻", "spin": "singlet", "shape": "trigonal pyramidal", "donors": {"phosphoryl O of C₂H₆O₇P₂": 2, "OH": 1}, "the_ligands'_movable_protons_are_on": {"phosphoryl O": 2, "alcohol O": 1}, "free_energy_kJ_per_mol": 5}]}, "its_clusters_with_outer_waters": [{"hydrogen_bonds_given_to_the_outer_waters": 3, "hydrogen_bonds_taken_from_them": 9, "ωB97M-V_charge_on_them_e": -0.29, "B3LYP-D4_bonds_to_the_centre_Å": {"phosphoryl O of C₂H₆O₇P₂": [2.226, 2.333], "OH": [2.146], "H₂O": [2.69]}, "ωB97M-V_chemical_potential_less_that_with_no_outer_waters_kJ_per_mol": -2.0}], "the_first_cluster's_B3LYP-D4_atoms_Å": "Sn 0.000 0.000 0.000; O 1.678 -1.116 0.945; P 3.183 -0.784 0.929; O 3.590 -0.465 -0.569; O 4.087 -1.854 1.460; C 3.408 0.763 1.928; C 3.025 0.443 3.380; O 4.781 1.141 1.929; P 2.353 2.188 1.361; O 0.907 1.687 1.332; O 2.765 2.538 -0.141; O 2.656 3.380 2.217; H 3.171 1.333 4.007; H 3.671 -0.362 3.760; H 1.979 0.122 3.458; O 0.042 -2.112 -1.666; O 1.454 0.720 -1.405; H 1.238 0.478 -2.332; H 0.538 -2.906 -1.332; H 5.074 1.527 1.061; H -0.877 -2.411 -1.754; H 2.820 -0.020 -1.066; H 2.266 1.961 -0.808; O 6.918 0.168 -1.433; H 6.783 -0.592 -0.806; H 6.548 -0.134 -2.276; O -0.596 1.622 3.642; H -1.460 1.997 3.413; H -0.088 1.628 2.798; O 1.191 3.621 4.588; H 1.759 3.591 3.787; H 0.503 2.951 4.389; O 6.415 -4.356 -0.898; H 6.327 -4.258 -1.858; H 5.486 -4.430 -0.557; O 5.622 2.299 -0.350; H 4.719 2.366 -0.707; H 6.063 1.546 -0.823; O 5.139 4.540 1.518; H 5.477 3.860 0.908; H 4.271 4.180 1.803; O 7.089 -0.264 2.678; H 7.165 -0.901 1.942; H 6.241 0.193 2.490; O 1.329 -4.264 -0.606; H 1.023 -4.124 0.328; H 0.944 -5.109 -0.886; O 0.740 -3.491 1.924; H -0.197 -3.377 2.142; H 1.058 -2.589 1.681; O 3.992 -4.382 0.329; H 4.008 -3.494 0.757; H 3.116 -4.418 -0.111; O 6.618 -1.874 0.347; H 6.680 -2.743 -0.114; H 5.706 -1.867 0.722; O 0.860 -0.570 -3.817; H 0.536 -1.234 -3.165; H 0.077 -0.317 -4.329"}], "run_times": ["a search by a learned potential (OrbMol-v2, with a cheap continuum), with single points and forces by B3LYP-D4 in C-PCM water in PySCF, 2 runs (29 to 30 atoms): 762 to 975 s each on 16 vCPUs (AMD EPYC).", "relaxation of the likeliest forms by B3LYP-D4 in C-PCM water, in PySCF, 2 runs (29 to 30 atoms): 904 to 1,599 s each on 16 vCPUs (AMD EPYC, Intel Xeon).", "a search by a learned potential (OrbMol-v2, with a cheap continuum), with single points by B3LYP-D4 in C-PCM water in PySCF (3 atoms): 18 s on 8 vCPUs (AMD EPYC).", "relaxation of the likeliest forms by B3LYP-D4 in C-PCM water, in PySCF (3 atoms): 17 s on 4 vCPUs (AMD EPYC).", "vibrations by B3LYP-D4 in C-PCM water, in PySCF (3 atoms): 5 s on 4 vCPUs (AMD EPYC).", "def2-TZVPD single points in PySCF, in four functionals in SMD water, and in ωB97M-V also in C-PCM and a vacuum, 3 runs (3 to 21 atoms): 11 to 1,065 s each on 4 vCPUs (AMD EPYC, Intel Xeon).", "def2-TZVPD single points in PySCF, in four functionals in SMD water, and in ωB97M-V also in C-PCM and a vacuum, 6 runs (23 to 27 atoms): 501 to 990 s each on 8 vCPUs (AMD EPYC, Intel Xeon).", "vibrations by B3LYP-D4 in C-PCM water, in PySCF, 6 runs (20 to 27 atoms): 542 to 1,607 s each on 16 vCPUs (AMD EPYC, Intel Xeon).", "a search of outer waters by a learned potential (OrbMol-v2, with a cheap continuum), 4 runs (56 to 63 atoms): 746 to 1,988 s each on 32 vCPUs (AMD EPYC, Intel Xeon).", "relaxation with outer waters by B3LYP-D4 in C-PCM water, in PySCF, 4 runs (56 to 63 atoms): 1,231 to 3,043 s each on 32 vCPUs (AMD EPYC, Intel Xeon).", "def2-TZVPD single points in PySCF, in three functionals in SMD water, 4 runs (56 to 63 atoms): 1,037 to 1,687 s each on 32 vCPUs (AMD EPYC, Intel Xeon).", "vibrations with outer waters by B3LYP-D4 in C-PCM water, in PySCF, 8 runs (59 to 63 atoms): 2,857 to 5,915 s each on 32 vCPUs (AMD EPYC, Intel Xeon).", "a search for forms with more bound waters by a learned potential (OrbMol-v2, with a cheap continuum), with single points by B3LYP-D4 in C-PCM water in PySCF (26 atoms): 101 s on 8 vCPUs (AMD EPYC)."]}